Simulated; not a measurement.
{"formula": "CsCdFe2Cl8", "space_group": "P-1", "property": "refractive index and optical absorption", "method": {"name": "r²SCAN+U+rVV10 by independent particles, moved to HSE06's gap, without excitons, local fields, phonons or spin–orbit coupling", "program": "dft", "known_error": "We have no test on magnets, and in our tests on 54 other crystals with direct gaps over 1.2 eV, it missed the refractive index measured below the gap by 3% on average."}, "notes": ["In a magnet one shift for all transitions is crude, and those within an ion's own shell, which colour many such crystals, are missing.", "The onsets share the error of HSE06's gap. In our tests on 44 magnetic insulators of 3d metals, HSE06 missed the measured gap, mostly an edge of absorption, by 0.7 eV on average, and was usually too wide.", "Coordinates of k are in the reciprocal axes of the conventional cell.", "The remaining notes are on the crystal's structure and ground state.", "In our tests on five chlorides and bromides, the gap in r²SCAN with a U was up to 1.5 eV too narrow.", "r²SCAN+U+rVV10 can choose the wrong magnetic order, or give one to a crystal that really has none.", "With a U, an order of the d orbitals can distort a crystal far more than it really does."], "caution": "The crystal's structure or ground state is in some doubt; see the notes after the results.", "values": {"refractive_index_at_long_wavelengths": 1.87, "electronic_permittivity": 3.5, "refractive_index_at_589_nm": 1.89, "refractive_index_at_589_nm_by_polarisation": {"at 4° from c": 1.88, "nearly perpendicular to the bc plane": 1.88, "perpendicular to the ac plane": 1.91}, "birefringence_at_long_wavelengths": 0.037, "birefringence_at_589_nm": 0.031, "abbe_number": null, "onset_of_direct_absorption_at_1_per_μm_eV": 1.26, "onset_above_band_gap_eV": 0.05, "onset_of_direct_absorption_at_10_per_μm_eV": 3.47, "direct_absorption_at_589_nm_per_μm": 0, "efficiency_of_an_ideal_solar_cell_0.5_μm_thick_by_direct_absorption_percent": 10.1}, "structure": {"cell": {"a": 6.412, "b": 9.812, "c": 11.02, "alpha": 112.08, "beta": 90.22, "gamma": 90.49}, "sites": [["Cs", "1a", 0, 0, 0], ["Cs", "1f", 0.5, 0, 0.5], ["Cd", "1e", 0.5, 0.5, 0], ["Cd", "1g", 0, 0.5, 0.5], ["Fe", "2i", 0.0003, 0.257, 0.7555], ["Fe", "2i", 0.4954, 0.2551, 0.2519], ["Cl", "2i", 0.0062, 0.0085, 0.6738], ["Cl", "2i", 0.1657, 0.659, 0.3935], ["Cl", "2i", 0.1697, 0.661, 0.0447], ["Cl", "2i", 0.1753, 0.6673, 0.7312], ["Cl", "2i", 0.3133, 0.3264, 0.115], ["Cl", "2i", 0.3434, 0.3284, 0.4466], ["Cl", "2i", 0.3519, 0.3328, 0.7748], ["Cl", "2i", 0.4971, 0.0149, 0.1699]], "relaxed_in": "r²SCAN+U+rVV10 (U = 2.5 eV on Fe)", "starting_structure": "a calculated one from the Alexandria database"}, "ground_state": {"method": "r²SCAN+U+rVV10", "program": "dft", "energy_above_hull_meV_per_atom": 58, "magnetic_order": "ferromagnetic", "kind_of_order_is_decided_in_this_method": false}, "notes_on_the_results": {"notes": ["Every transition is moved up by 0.50 eV, which makes the least direct gap 1.26 eV, as in HSE06. The band gap in HSE06 is 1.21 eV, and without phonons nothing is absorbed between the two.", "The transition across r²SCAN+U+rVV10's least direct gap, at the zone-boundary point k = (0.5, 0, 0), is weak: its Kane energy 2|p|²/m is 0.01 eV, as a mean over polarisations. That is summed over the 2 transitions within about 0.03 eV of the lowest. No transition at that point up to 3.0 eV higher has a mean Kane energy of 1 eV.", "The polarisations' onsets lie close together: their spread, from where one reaches 1 per μm to where all do, is 0.03 eV.", "Up to 8 eV, the mean ε₂, smoothed by 0.1 eV, has 5 peaks, of which the lowest in energy and the most prominent are 0.78 at 1.4 eV, 1.6 at 3.8 eV, 1.3 at 5.5 eV and 1.7 at 6.7 eV.", "The mean index rises by 0.0978 from 656 to 486 nm, for an Abbe number of 9.1, which doesn't count, since the crystal absorbs at or near those wavelengths.", "Sunlight (AM1.5G) offers 39.3 mA/cm² above the band gap of 1.21 eV, of which a film 500 nm thick on a mirror, with no reflection at its front, absorbs 12.4 by direct transitions. With only the radiative loss of a perfect absorber with that gap, a film's efficiency would be 10.1%.", "The remaining notes are on the crystal's structure and ground state.", "The crystal's relaxation began in space group R-3 with 12 atoms in the primitive cell, and didn't keep that symmetry.", "The magnetic order is undecided, since the lowest states are too close to rank with confidence.", "The gap depends on the order: in r²SCAN+U+rVV10 and on the same k-points, another state, with opposed spins and no net moment, has a gap that is 0.10 eV wider."]}, "run_times": {"this_property": ["HSE06 single point with band energies (24 atoms, 18 k-points, bands at 6 k-points, spin-polarised): 95 s on 32 vCPUs (Intel Xeon).", "r²SCAN+U+rVV10 single point with independent-particle optics (24 atoms, 60 k-points, 30-point k-mesh for the optics, 261 bands, k·p interpolation between the k-points, spin-polarised): 2.6 min on 16 vCPUs (Intel Xeon).", "r²SCAN+U+rVV10 single point with independent-particle optics (24 atoms, 60 k-points, 1 k-point for the optics, 57 empty bands, spin-polarised): 3.5 min on 16 vCPUs (Intel Xeon).", "Together these used 2.5 vCPU-hours."]}}